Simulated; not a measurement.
{"material": "amorphous SiO₂/largely crystalline HfO₂ with an oxide layer of 75% Ti and 25% Li", "family": "dipole layers between amorphous silica and largely crystalline hafnia", "design": {"dopant": "Li", "codopant": "Ti", "share": 75}, "added_cations_1e14_per_cm2": {"Li": 1.81, "Ti": 5.44}, "method": "Learned potentials made this structure. NEP89 quenched the two films, and PET-MAD relaxed them, and then, with every mass set to 25 u, melted the middle of the stack at 5000 K, held it at 3200 K for 4.5 ps, cooled it to 1400 K in 9 ps and then to 100 K, and relaxed it. r²SCAN at 500 eV (PAW, Γ point, dipole correction) then relaxed it for up to 12 steps, towards 0.12 eV/Å. Atoms tagged 0 stayed where the potentials put them, and those tagged 2 moved as one body. The undoped stacks' and crystalline oxides' values were calculated beforehand in the DFT code, with the same PAW files. A threshold shift is the vacuum step of a blank, which is the same stack with a layer of HfO₂, less this stack's.", "check_against_measurements": "This method missed its check: for six elements, differences between mean shifts were 0.32 V off, where 0.25 was allowed and predicting no change gives 0.44. That supports a large change's direction, and not its size. The other quantities are unchecked. No measured shift was compared for Li. Measured with Ti alone, in other stacks: about +0.25 V for 1 nm of its oxide (Maeng et al., Applied Physics Letters 96, 082905, 2010).", "limits": "There is no silicon channel, gate metal or fixed charge, and the layer was put at the interface by hand. The potentials have no explicit long-range electrostatics. PET-MAD's energies favour large dipoles more than r²SCAN's do, so it probably exaggerates differences between layers. The slab's free faces can set its gap. The melt's height is fixed by an assumed volume for each oxide, which the added thickness mostly repeats.", "note": "This is one small glass. Its step scatters from glass to glass by 0.6 to 1.2 V, depending on the layer, so only the mean of many is a prediction. A state's shares are as the DFT code divides it among the atoms, and another division would give other shares.", "zero_of_the_shifts": "The blank only adds HfO₂ to HfO₂, which should shift nothing, yet its vacuum step lies 0.26 ± 0.05 V from that of the stack with no layer, for an unknown cause. So the zero of these shifts is unsure by about that much, and those from the blank were mostly more negative than the measured ones.", "threshold_shift_of_all_cells_V": {"mean": -0.454, "standard_error": 0.077, "cells": 128, "mean_from_the_stack_with_no_layer": -0.189}, "r2SCAN": {"vacuum_step_hafnia_less_silica_eV": -0.404, "slab_gap_eV": 3.295, "highest_filled_state_shares": {"O": 0.95, "Si": 0.0, "Hf": 0.05, "Ti": 0.0, "Li": 0.0}, "lowest_empty_state_shares": {"O": 0.21, "Si": 0.01, "Hf": 0.01, "Ti": 0.77, "Li": 0.0}, "threshold_shift_V": -1.222, "largest_force_left_eV_per_angstrom": 0.087, "dopants": {"Li": {"effective_coordination_number": 3.72, "oxygen_bond_angstrom": 1.997, "share_of_its_oxygens_on_Si": 0.5, "share_of_its_oxygens_on_Hf": 0.38}, "Ti": {"effective_coordination_number": 4.26, "oxygen_bond_angstrom": 1.854, "share_of_its_oxygens_on_Si": 0.4, "share_of_its_oxygens_on_Hf": 0.35}}, "Si_O_Si_bridges": 41, "oxygens_on_one_Si": 14, "O_O_bonds": 0}, "structure_from_the_learned_potentials": {"cell_angstrom": [10.5, 10.5, 29.0], "elements": "O O O Si O Si Si Si O O O O O O Si O Si Si O O O O O O Si O Si O O Si Si Si O Si O O O Si Si O O O O O O O O Si O O O Si O Si O O O O O O Si O Si O Si O Si O Si O Si O O O O O O O Hf O O O O O O Hf Hf Hf O Hf O Hf O O Hf O O O O O O O O O O Hf O O Hf O O O O Hf O Hf Hf O O O O Hf O Hf O O Hf O O O Hf Hf O O Hf Hf Hf Hf O Hf Hf O O Hf O O O Ti O O O Ti O O Ti O Ti Li Ti O Li O Ti O O", "tags": "101000111111111001111000110001010101111100111011101011100000001001110000112112112122122211111222121211211222112211112222212112211111212222212221111111111111111111111", "positions_angstrom": [[5.664, 7.691, 11.687], [4.009, 0.845, 5.947], [0.347, 0.446, 11.315], [4.506, 9.771, 6.062], [3.148, 3.468, 6.415], [2.521, 4.906, 7.011], [3.471, 5.06, 9.979], [9.284, 2.948, 9.444], [3.484, 9.562, 11.536], [10.181, 6.349, 11.503], [9.547, 2.828, 13.356], [8.376, 0.33, 12.331], [2.222, 5.769, 10.717], [8.193, 7.441, 12.986], [2.327, 1.974, 13.61], [4.399, 2.02, 8.307], [7.486, 9.611, 6.254], [3.813, 2.049, 9.844], [10.421, 4.795, 14.961], [2.43, 1.171, 10.081], [5.718, 10.262, 12.579], [7.993, 0.663, 6.112], [10.472, 0.589, 6.497], [8.596, 8.468, 5.839], [4.86, 10.308, 11.216], [7.586, 6.372, 10.578], [9.773, 7.464, 6.395], [3.448, 8.718, 5.351], [9.188, 4.302, 8.525], [1.153, 1.783, 10.9], [3.411, 1.947, 7.01], [8.578, 6.297, 11.891], [0.634, 7.739, 5.506], [10.295, 3.152, 14.771], [2.069, 1.305, 7.668], [8.583, 4.959, 16.806], [9.212, 9.959, 16.037], [9.887, 5.698, 16.204], [1.222, 6.894, 11.312], [8.422, 2.97, 10.808], [2.666, 6.396, 6.303], [0.243, 10.16, 8.892], [9.263, 8.977, 10.53], [3.379, 3.501, 10.318], [1.679, 2.506, 12.217], [9.349, 5.873, 6.322], [5.771, 9.811, 9.974], [9.63, 9.997, 11.805], [1.128, 8.036, 10.102], [8.902, 1.745, 8.391], [4.817, 1.407, 10.894], [9.834, 4.478, 7.036], [4.944, 5.498, 10.477], [8.278, 3.285, 12.422], [0.326, 2.755, 9.925], [1.863, 9.152, 7.191], [10.144, 7.732, 7.972], [6.03, 9.548, 5.481], [9.42, 3.087, 6.231], [0.948, 4.583, 7.185], [9.185, 1.55, 6.79], [3.348, 5.159, 8.368], [5.994, 6.727, 10.44], [7.209, 9.273, 7.816], [2.166, 7.961, 6.077], [6.965, 2.54, 13.021], [10.327, 8.643, 9.326], [8.223, 4.884, 12.585], [1.078, 0.036, 7.553], [4.611, 9.432, 7.66], [5.838, 8.989, 8.614], [5.655, 7.423, 9.003], [5.994, 6.466, 14.198], [4.368, 8.619, 14.075], [1.646, 4.24, 23.596], [3.386, 10.01, 19.241], [6.044, 2.479, 17.857], [4.085, 0.731, 23.646], [9.043, 8.603, 14.508], [8.135, 4.202, 19.478], [1.681, 2.494, 21.64], [7.092, 7.556, 16.37], [1.645, 0.74, 23.593], [6.897, 7.735, 23.597], [9.98, 9.59, 18.481], [5.522, 4.234, 22.123], [0.274, 4.237, 22.121], [8.19, 5.983, 23.221], [0.757, 2.553, 17.913], [9.554, 3.762, 18.144], [5.654, 7.652, 19.973], [1.475, 6.052, 19.17], [2.894, 4.65, 18.936], [4.087, 4.233, 23.647], [5.522, 0.732, 22.124], [9.335, 0.736, 23.649], [5.76, 5.638, 17.945], [1.683, 9.485, 21.639], [6.062, 1.195, 15.095], [9.338, 4.235, 23.647], [3.792, 2.414, 16.398], [0.628, 7.691, 20.048], [9.654, 2.488, 21.831], [4.162, 6.776, 16.207], [9.72, 7.276, 15.916], [8.189, 9.483, 23.222], [9.659, 9.488, 21.833], [4.406, 2.483, 21.834], [6.914, 5.916, 19.539], [4.47, 9.602, 17.026], [6.932, 5.986, 21.638], [9.657, 5.986, 21.828], [7.193, 9.396, 14.37], [7.02, 2.383, 19.515], [8.397, 7.045, 18.965], [3.376, 0.763, 17.496], [8.188, 2.485, 23.224], [4.407, 9.482, 21.831], [6.933, 9.48, 21.64], [6.897, 4.237, 23.594], [1.647, 7.734, 23.59], [8.478, 8.461, 17.642], [1.683, 5.982, 21.635], [10.112, 0.806, 17.321], [0.394, 4.298, 19.881], [4.407, 5.983, 21.831], [0.271, 0.739, 22.124], [8.779, 1.844, 18.55], [5.834, 0.749, 20.035], [5.638, 4.067, 19.949], [1.388, 9.464, 19.387], [1.789, 2.719, 19.59], [9.339, 7.733, 23.643], [0.385, 5.5, 17.527], [0.274, 7.734, 22.119], [5.525, 7.732, 22.124], [2.938, 5.982, 23.219], [2.937, 2.484, 23.222], [4.087, 7.732, 23.647], [4.666, 3.883, 17.989], [2.938, 9.482, 23.221], [6.931, 2.483, 21.641], [6.894, 0.734, 23.594], [5.391, 9.476, 19.235], [0.852, 0.856, 19.985], [2.042, 8.572, 15.201], [3.796, 2.663, 13.734], [2.724, 9.03, 13.467], [1.291, 2.52, 14.74], [9.558, 2.477, 16.057], [10.245, 9.236, 13.1], [3.164, 8.196, 16.52], [6.982, 9.659, 18.064], [1.572, 0.058, 17.365], [6.931, 0.7, 13.471], [5.466, 4.291, 15.866], [6.016, 8.06, 13.424], [6.254, 9.947, 16.136], [5.898, 6.212, 16.03], [2.436, 0.367, 13.713], [2.062, 9.763, 10.44], [2.241, 7.714, 18.088], [5.019, 2.709, 15.07], [1.88, 7.595, 12.584], [3.553, 2.166, 18.918]]}, "structure_after_r2SCAN": {"cell_angstrom": [10.5, 10.5, 29.0], "elements": "O O O Si O Si Si Si O O O O O O Si O Si Si O O O O O O Si O Si O O Si Si Si O Si O O O Si Si O O O O O O O O Si O O O Si O Si O O O O O O Si O Si O Si O Si O Si O Si O O O O O O O Hf O O O O O O Hf Hf Hf O Hf O Hf O O Hf O O O O O O O O O O Hf O O Hf O O O O Hf O Hf Hf O O O O Hf O Hf O O Hf O O O Hf Hf O O Hf Hf Hf Hf O Hf Hf O O Hf O O O Ti O O O Ti O O Ti O Ti Li Ti O Li O Ti O O", "tags": "101000111111111001111000110001010101111100111011101011100000001001110000112112112122122211111222121211211222112211112222212112211111212222212221111111111111111111111", "positions_angstrom": [[5.738, 7.644, 11.67], [4.009, 0.845, 5.947], [0.419, 0.349, 11.334], [4.506, 9.771, 6.062], [3.148, 3.468, 6.415], [2.521, 4.906, 7.011], [3.494, 5.022, 9.971], [9.302, 2.932, 9.447], [3.562, 9.49, 11.524], [10.213, 6.284, 11.46], [9.632, 2.707, 13.331], [8.448, 0.268, 12.34], [2.24, 5.722, 10.696], [8.24, 7.32, 12.972], [2.41, 1.848, 13.596], [4.399, 2.02, 8.307], [7.486, 9.611, 6.254], [3.828, 2.013, 9.849], [10.524, 4.603, 14.969], [2.457, 1.112, 10.06], [5.791, 10.234, 12.574], [7.993, 0.663, 6.112], [10.472, 0.589, 6.497], [8.596, 8.468, 5.839], [4.917, 10.28, 11.226], [7.613, 6.279, 10.556], [9.773, 7.464, 6.395], [3.448, 8.718, 5.351], [9.188, 4.302, 8.525], [1.184, 1.706, 10.901], [3.411, 1.947, 7.01], [8.617, 6.195, 11.863], [0.634, 7.739, 5.506], [10.373, 2.971, 14.766], [2.069, 1.305, 7.668], [8.667, 4.75, 16.785], [9.268, 9.757, 16.047], [9.982, 5.496, 16.211], [1.246, 6.849, 11.282], [8.441, 2.906, 10.809], [2.666, 6.396, 6.303], [0.243, 10.16, 8.892], [9.297, 8.927, 10.541], [3.388, 3.466, 10.307], [1.756, 2.404, 12.213], [9.349, 5.873, 6.322], [5.82, 9.817, 9.966], [9.689, 9.915, 11.832], [1.155, 8.005, 10.082], [8.902, 1.745, 8.391], [4.831, 1.381, 10.905], [9.834, 4.478, 7.036], [4.973, 5.458, 10.447], [8.345, 3.183, 12.435], [0.339, 2.693, 9.944], [1.863, 9.152, 7.191], [10.144, 7.732, 7.972], [6.03, 9.548, 5.481], [9.42, 3.087, 6.231], [0.948, 4.583, 7.185], [9.185, 1.55, 6.79], [3.348, 5.159, 8.368], [6.029, 6.684, 10.417], [7.209, 9.273, 7.816], [2.166, 7.961, 6.077], [7.049, 2.442, 13.072], [10.351, 8.633, 9.326], [8.306, 4.784, 12.578], [1.078, 0.036, 7.553], [4.611, 9.432, 7.66], [5.838, 8.989, 8.614], [5.655, 7.423, 9.003], [6.032, 6.293, 14.16], [4.472, 8.512, 14.048], [1.725, 3.987, 23.594], [3.466, 9.769, 19.244], [6.092, 2.253, 17.854], [4.164, 0.478, 23.644], [9.113, 8.428, 14.527], [8.193, 3.966, 19.465], [1.76, 2.24, 21.637], [7.22, 7.34, 16.297], [1.724, 0.487, 23.59], [6.976, 7.481, 23.594], [10.057, 9.354, 18.47], [5.601, 3.981, 22.12], [0.353, 3.984, 22.118], [8.269, 5.73, 23.218], [0.813, 2.329, 17.918], [9.613, 3.548, 18.139], [5.714, 7.392, 19.974], [1.548, 5.815, 19.187], [2.962, 4.411, 18.937], [4.166, 3.98, 23.644], [5.601, 0.479, 22.122], [9.414, 0.483, 23.646], [5.842, 5.424, 17.921], [1.762, 9.232, 21.636], [6.135, 1.017, 15.118], [9.417, 3.982, 23.644], [3.851, 2.202, 16.405], [0.704, 7.452, 20.043], [9.732, 2.235, 21.828], [4.26, 6.601, 16.18], [9.828, 7.072, 15.908], [8.268, 9.23, 23.22], [9.738, 9.235, 21.83], [4.484, 2.23, 21.831], [6.975, 5.68, 19.535], [4.535, 9.378, 17.017], [7.011, 5.732, 21.635], [9.736, 5.732, 21.825], [7.264, 9.243, 14.352], [7.084, 2.143, 19.504], [8.466, 6.791, 18.952], [3.464, 0.539, 17.508], [8.266, 2.232, 23.221], [4.486, 9.229, 21.828], [7.012, 9.226, 21.637], [6.976, 3.984, 23.591], [1.726, 7.481, 23.588], [8.556, 8.224, 17.658], [1.762, 5.729, 21.632], [10.187, 0.586, 17.334], [0.46, 4.063, 19.882], [4.486, 5.73, 21.828], [0.35, 0.485, 22.121], [8.834, 1.618, 18.531], [5.917, 0.503, 20.028], [5.7, 3.833, 19.936], [1.468, 9.222, 19.386], [1.851, 2.488, 19.587], [9.418, 7.48, 23.641], [0.462, 5.279, 17.539], [0.353, 7.481, 22.116], [5.604, 7.479, 22.121], [3.017, 5.729, 23.216], [3.016, 2.231, 23.219], [4.166, 7.479, 23.645], [4.732, 3.675, 18.003], [3.017, 9.228, 23.218], [7.01, 2.23, 21.638], [6.973, 0.48, 23.591], [5.464, 9.225, 19.262], [0.912, 0.612, 19.968], [2.146, 8.414, 15.184], [3.879, 2.524, 13.732], [2.816, 8.912, 13.472], [1.371, 2.353, 14.732], [9.639, 2.253, 16.027], [10.281, 9.126, 13.119], [3.237, 7.991, 16.534], [7.032, 9.38, 18.065], [1.663, -0.154, 17.364], [7.017, 0.595, 13.504], [5.537, 4.1, 15.857], [6.104, 7.907, 13.43], [6.325, 9.753, 16.13], [5.99, 6.011, 16.0], [2.521, 0.241, 13.702], [2.131, 9.7, 10.458], [2.32, 7.472, 18.089], [5.077, 2.52, 15.094], [1.921, 7.531, 12.556], [3.613, 1.934, 18.927]]}, "run_times": ["melt and quench of 2 cells with the learned potential PET-MAD, 64 runs (165 atoms): 2,270 to 5,485 s each on 4 vCPUs (AMD EPYC, Intel Xeon).", "r²SCAN relaxation, 128 runs (165 atoms): 124 to 843 s each on 16 vCPUs (AMD EPYC, Intel Xeon).", "HSE06 single point, 4 runs (165 atoms): 485 to 1,230 s each on 16 vCPUs (AMD EPYC, Intel Xeon)."]}